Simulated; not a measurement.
{"formula": "Ca2MgIr2Al", "space_group": "Ibam", "property": "Mössbauer parameters", "of": {"nucleus": "193Ir"}, "method": {"name": "r²SCAN", "program": "dft", "known_error": "These runs use's own PAW data, which differ from the ground state's."}, "notes": ["Spin–orbit coupling is left out, which can move the gradients at and beside Ir. In our tests it moved some heavy elements' by next to nothing, and Bi's in Bi₂Se₃ by over half."], "values": {"sites": {"Ir": {"isomer_shift_mm_per_s": 1.77, "quadrupole_splitting_mm_per_s": 0.46, "Vzz_1e21_V_per_m2": 2.78, "asymmetry": 0.65, "Vzz_axis": "at 83° to its shortest bond (to Al)"}}}, "structure": {"cell": {"a": 5.888, "b": 14.327, "c": 5.882}, "sites": [["Ca", "8j", 0.2458, 0.175, 0], ["Mg", "4a", 0, 0, 0.25], ["Ir", "8j", 0.2253, 0.3938, 0], ["Al", "4b", 0.5, 0, 0.25]], "relaxed_in": "r²SCAN", "starting_structure": "a calculated one from the Alexandria database"}, "ground_state": {"method": "r²SCAN", "program": "dft", "energy_above_hull_meV_per_atom": 42, "magnetic_order": "none"}, "notes_on_the_results": {"notes": ["The parameters are for atoms at rest. Velocities are for the γ ray of 73 keV. The splitting has the sign of eQVzz, for the ground level's tabulated quadrupole moment Q of +751 mb (Stone, IAEA, INDC(NDS)-0833, 2021).", "At Ir, a coarser mesh of k-points changes the quadrupole splitting by 0.04 mm/s.", "By Löwdin's projections in the DFT code, Ir's d orbitals hold 8.51 electrons, and dxy + dx²−y² − (dxz + dyz)/2 − dz² is −0.10, with z along the axis of Vzz. These counts move charge from anions to cations, so they compare only between sites with like neighbours, and to about 0.03 electron. A positive imbalance makes Vzz more positive, but uneven p orbitals, which aren't counted, often outweigh it.", "The isomer shift is against Ir metal, from the density at the nucleus by a straight line that is fitted to the measured shifts of 7 sites. So few sites make the known error itself unsure, and five of them are complex ions, which we calculated in salts of our own choice."]}, "run_times": {"this_property": ["r²SCAN single point with electric field gradients (12 atoms, 864 k-points): 88 s on 4 vCPUs (Intel Xeon).", "r²SCAN single point with electric field gradients on a coarser k-mesh as a check (12 atoms, 432 k-points): 58 s on 4 vCPUs (Intel Xeon).", "r²SCAN single point (12 atoms, 432 k-points): 13 s on 16 vCPUs (AMD EPYC).", "Together these used 13 vCPU-minutes."]}}